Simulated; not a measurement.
{"material": "TaNi₂Ga on AlGaN₂(0001)", "family": "contacts to nitride semiconductors", "design": {"semiconductor": "AlGaN2", "face": "(0001)", "contact": "TaNi2Ga"}, "name": "TaNi₂Ga on AlGaN₂(0001)", "semiconductor": "AlGaN2", "semiconductor_face": "(0001)", "contact": "TaNi2Ga", "contact_structure": "relaxed from COD 1522471", "contact_space_group": "Fm-3m", "spin": "none, so any magnetic order is left out", "terminating_element": null, "segregated_element": null, "method": "Periodic cells of alternating semiconductor and contact, each with two interfaces and its own orientation of the contact, which takes the strain. The learned potential PET-MAD chose each cell's endings and arrangement. Our DFT code then relaxed all but the semiconductor's middle in r²SCAN (PAW, 480 eV). A barrier joins r²SCAN's Fermi level to the bulk's HSE06 band edges through the electrostatic potential in that middle, with spin–orbit coupling in the valence edge. It is the named face's, and the interface energy is the mean of that face's and the opposite one's. The interface energy is against the bulk semiconductor and the strained contact, whose strain energy is the learned potential's, at the chemical potentials given, which are in the middle of any range that is left free, and against the pure element for any added atoms. That with no reservoir has each cell at the potentials that favour it least, of those that the two crystals allow with the difference between the two mixed elements held as given. A relaxation has settled once its forces are under 0.12 eV/Å and the next step promises under 0.03 eV, or once they are under 0.35 eV/Å and two steps have gained under 0.03 eV.", "check_against_measurements": {"summary": "This method failed its comparison with measurements on such contacts. Against published electron barriers of 13 contacts on GaN and AlN, it was 1.16 eV off (root mean square), though studies of n-type and p-type layers differ by more than that among themselves. Within one study, the difference between two contacts was 1.00 eV off, which is worse than the 0.42 eV of predicting none. AlGaN₂, BN, most compounds and interface energies are unchecked. That comparison came before the search was made to favour stoichiometric faces, and a rerun of most of its cases was still worse than predicting none. The calculated gaps of GaN and AlN are 3.15 and 5.61 eV, against a measured 3.43 (Liu et al., MRS Proceedings) and 6.02 (Physical Review B 82, 075208, 2010). So these values are this method's, and aren't known to be a real contact's.", "properties": {}}, "notes": ["across this face the ordered alloy is a stack of pure planes, and each face is tried with only three of its four endings, so which parent compound's layer the contact meets, and a surplus of up to a plane, needn't be a preference", "on this polar face the barrier is rough, as the potential's slope in the semiconductor's middle is followed in a straight line to the face", "every interface is clean and at 0 K; the search lets the outer 3 to 4 Å of each crystal mix, which for a reactive metal can take up most or all of the contact, as that may be only 11 Å thick", "the search is short and can miss the lowest arrangement, and the barriers have no image lowering or band bending", "the k-mesh is shifted to leave out the zone's centre, so states at a band's very edge aren't sampled; a negative barrier means that the Fermi level lies in the band, and its size is rough", "VASP supplied the band edges' small steps from the k-mesh to the true extrema, and the spin–orbit shift", "the two mixed elements' chemical potentials differ as the energies of formation of AlN and GaN do, or as nearly as the contact allows", "in choosing the cells, any more or less N than a stoichiometric face has was priced at whichever end of the semiconductor's range of chemical potentials favours it least", "AlGaN₂ is an ordered crystal, which stands for the alloy with equal parts", "the search could add or remove outer atoms, so the element that meets the contact needn't be the one that usually ends this face"], "electron_barrier_eV": 1.33, "hole_barrier_eV": 2.85, "hse06_band_gap_eV": 4.18, "interface_energy_J_per_m2": 1.61, "interface_energy_with_no_reservoir_J_per_m2": 2.15, "values_are": "means over the cells", "cells_without_a_result": 0, "barrier_standard_error_eV": 0.22, "barrier_standard_error_is": "from these cells' scatter", "chemical_potentials_against_the_elements_eV": {"Al": -2.6, "Ga": -0.65, "N": -0.65, "Ta": -0.41, "Ni": -0.21}, "cells": [{"contact_face": "(111)", "contact_strains_percent": [-0.6, -0.6], "area_angstrom2": 60.0, "formula": "Al28Ga41N62Ni28Ta17", "electron_barrier_eV": 1.12, "hole_barrier_eV": 3.07, "interface_energy_J_per_m2": 1.4, "rough_electron_barrier_at_the_opposite_face_eV": 1.82, "k_mesh": [4, 4, 1], "largest_force_eV_per_angstrom": 0.094, "relaxation_settled": true, "thickest_mixed_layer_angstrom": 0.0, "contact_atoms": 57, "contact_atoms_over_3.6_angstrom_from_the_semiconductors": 35, "structure_from_the_learned_potential": {"lattice_angstrom": [[-1.573, 8.172, 0.0], [-6.291, -5.448, 0.0], [-1.764, -0.563, 34.534]], "species": ["Ga", "Ga", "Ga", "Ga", "Ni", "Ni", "Ni", "Ni", "Ta", "Ta", "Ta", "Ta", "Ni", "Ni", "Ni", "Ni", "N", "N", "N", "N", "N", "N", "Ga", "Ga", "Ga", "Ga", "N", "Ga", "Ga", "Ga", "N", "N", "N", "N", "N", "N", "N", "Al", "Al", "Al", "Al", "Al", "Al", "Al", "N", "N", "N", "N", "N", "N", "N", "Ga", "Ga", "Ga", "Ga", "Ga", "Ga", "Ga", "N", "N", "N", "N", "N", "N", "N", "Al", "Al", "Al", "Al", "Al", "Al", "Al", "N", "N", "N", "N", "N", "N", "N", "Ga", "Ga", "Ga", "Ga", "Ga", "Ga", "Ga", "N", "N", "N", "N", "N", "N", "N", "Al", "Al", "Al", "Al", "Al", "Al", "Al", "N", "N", "N", "N", "N", "N", "N", "Ga", "Ga", "Ga", "Ga", "Ga", "Ga", "Ga", "Al", "N", "N", "N", "N", "N", "Al", "Al", "Al", "Al", "N", "Al", "N", "Al", "N", "N", "N", "N", "N", "N", "Ta", "Ga", "Ta", "Ta", "Ta", "Ta", "Ni", "Ni", "Ni", "Ni", "Ni", "Ga", "Ga", "Ga", "Ga", "Ni", "Ni", "Ni", "Ta", "Ta", "Ta", "Ta", "Ni", "Ni", "Ni", "Ni", "Ga", "Ga", "Ga", "Ga", "Ni", "Ni", "Ni", "Ni", "Ta", "Ta", "Ta", "Ta", "Ni", "Ni", "Ni", "Ni"], "cartesian_positions_angstrom": [[-5.389, -2.32, -14.746], [-2.89, 4.292, -14.688], [-2.232, 0.324, -14.753], [-6.182, 1.774, -14.356], [-1.234, 2.374, -14.039], [-4.591, -0.068, -13.753], [-2.278, 6.644, -13.715], [-5.385, 4.132, -13.644], [-3.171, -1.8, -12.269], [-0.011, 0.564, -12.619], [-6.812, -0.475, -12.606], [-4.054, 2.431, -12.551], [-5.478, -2.608, -12.391], [-3.017, 4.706, -12.375], [-2.533, 0.543, -12.404], [-1.613, 2.78, -11.891], [-6.239, -5.388, -10.6], [-6.374, 0.0, -10.627], [-4.681, 2.628, -10.595], [-4.633, -2.654, -10.596], [-3.255, 5.494, -10.554], [-3.121, -0.1, -10.594], [-6.294, 1.801, -9.932], [-4.725, 4.464, -9.862], [-1.51, -0.878, -9.854], [-4.777, -0.867, -9.866], [-1.581, 2.728, -10.047], [-6.216, -3.589, -9.817], [-1.661, 4.595, -9.803], [-3.142, 1.713, -9.781], [-6.291, 1.812, -7.969], [-1.562, -0.897, -7.918], [-4.719, 4.522, -7.923], [-4.73, -0.903, -7.929], [-3.181, 1.777, -7.854], [-6.241, -3.644, -7.876], [-1.586, 4.592, -7.864], [-1.57, 2.726, -7.366], [-3.15, -0.016, -7.29], [-4.706, -2.724, -7.299], [-3.155, 5.459, -7.296], [-1.556, 8.17, -7.309], [-6.296, 0.015, -7.305], [-4.732, 2.71, -7.304], [-4.713, -2.716, -5.429], [-6.286, 0.006, -5.433], [-3.145, -0.01, -5.423], [-4.728, 2.726, -5.432], [0.002, -0.006, -5.435], [-1.573, 2.725, -5.462], [-3.156, 5.451, -5.427], [-6.296, -3.628, -4.763], [-1.574, 4.536, -4.763], [-4.72, -0.906, -4.743], [-6.292, 1.817, -4.742], [-1.57, -0.909, -4.745], [-3.141, 1.82, -4.762], [-4.722, 4.54, -4.745], [-6.291, -3.632, -2.798], [-1.573, 4.54, -2.798], [-4.718, -0.908, -2.798], [-6.291, 1.816, -2.798], [-1.573, -0.908, -2.798], [-3.145, 1.816, -2.798], [-4.718, 4.54, -2.798], [-4.718, -2.724, -2.226], [-6.291, 0.0, -2.226], [-3.145, 0.0, -2.226], [-4.718, 2.724, -2.226], [0.0, 0.0, -2.226], [-1.573, 2.724, -2.226], [-3.145, 5.448, -2.226], [-4.718, -2.724, -0.334], [-6.291, 0.0, -0.334], [-3.145, 0.0, -0.334], [-4.718, 2.724, -0.334], [0.0, 0.0, -0.334], [-1.573, 2.724, -0.334], [-3.145, 5.448, -0.334], [-6.291, -3.632, 0.334], [-1.573, 4.54, 0.334], [-4.718, -0.908, 0.334], [-6.291, 1.816, 0.334], [-1.573, -0.908, 0.334], [-3.145, 1.816, 0.334], [-4.718, 4.54, 0.334], [-6.291, -3.632, 2.3], [-1.573, 4.54, 2.3], [-4.718, -0.908, 2.3], [-6.291, 1.816, 2.3], [-1.573, -0.908, 2.3], [-3.145, 1.816, 2.3], [-4.718, 4.54, 2.3], [-4.718, -2.724, 2.872], [-6.291, 0.0, 2.872], [-3.145, 0.0, 2.872], [-4.718, 2.724, 2.872], [0.0, 0.0, 2.872], [-1.573, 2.724, 2.872], [-3.145, 5.448, 2.872], [-4.722, -2.735, 4.777], [-6.299, -0.005, 4.779], [-3.141, 0.011, 4.784], [-4.702, 2.727, 4.782], [-0.006, 0.007, 4.774], [-1.576, 2.719, 4.789], [-3.154, 5.452, 4.778], [-6.294, -3.632, 5.427], [-1.591, 4.536, 5.41], [-4.71, -0.915, 5.386], [-6.289, 1.826, 5.382], [-1.572, -0.907, 5.425], [-3.141, 1.817, 5.442], [-4.719, 4.542, 5.424], [-4.723, -2.719, 7.963], [-1.597, 4.538, 7.398], [-6.297, -3.639, 7.433], [-4.725, 4.539, 7.422], [-6.284, 1.831, 7.339], [-1.572, -0.906, 7.41], [-6.293, 0.01, 7.81], [-3.154, 5.457, 7.981], [-6.272, -5.464, 7.947], [-1.544, 2.75, 8.004], [-4.706, -0.918, 7.36], [-4.756, 2.736, 7.963], [-3.138, 1.825, 7.511], [-3.156, -0.033, 7.965], [-7.73, 2.511, 9.826], [-6.246, -0.013, 9.667], [-3.276, 5.555, 9.894], [-4.827, 2.62, 9.892], [-1.502, 2.892, 10.009], [-3.085, -0.037, 9.891], [-5.982, -1.708, 10.494], [-5.209, 5.228, 10.54], [-3.155, 1.81, 10.534], [-6.278, 1.545, 10.803], [-1.44, -0.786, 10.777], [-2.434, 4.451, 11.381], [-3.964, -0.305, 11.985], [-0.964, 2.266, 12.111], [-4.818, 3.496, 12.079], [-4.815, -2.645, 12.809], [-1.662, 6.404, 12.609], [-6.363, -0.813, 13.003], [-7.194, 3.262, 13.037], [-4.028, 5.981, 13.154], [-3.186, 2.072, 13.184], [-1.745, 0.142, 13.31], [-5.537, 1.455, 13.449], [-2.369, 4.326, 14.16], [-1.619, 6.624, 14.981], [-4.944, 3.822, 14.616], [-0.704, 2.348, 14.6], [-4.021, -0.386, 14.518], [-3.176, 2.106, 15.584], [-6.34, -0.786, 15.582], [-4.037, 6.038, 15.698], [-7.128, 3.372, 15.825], [-1.668, 0.192, 16.422], [-4.786, -2.53, 16.487], [-2.388, 4.35, 16.616], [-5.549, 1.514, 16.43], [-1.642, 6.652, 17.674], [-4.788, 3.791, 17.134], [-0.872, 2.453, 17.145], [-3.976, -0.248, 17.057], [-6.272, -0.743, 18.195], [-3.212, 2.013, 18.087], [-7.094, 3.509, 18.323], [-4.095, 6.078, 18.249], [-1.598, 0.183, 19.048], [-4.75, -2.528, 19.601], [-2.339, 4.475, 19.175], [-5.663, 1.562, 19.102]]}, "structure_relaxed_in_r2scan": {"lattice_angstrom": [[-1.573, 8.172, 0.0], [-6.291, -5.448, 0.0], [-1.69, -0.702, 34.529]], "species": ["Ga", "Ga", "Ga", "Ga", "Ni", "Ni", "Ni", "Ni", "Ta", "Ta", "Ta", "Ta", "Ni", "Ni", "Ni", "Ni", "N", "N", "N", "N", "N", "N", "Ga", "Ga", "Ga", "Ga", "N", "Ga", "Ga", "Ga", "N", "N", "N", "N", "N", "N", "N", "Al", "Al", "Al", "Al", "Al", "Al", "Al", "N", "N", "N", "N", "N", "N", "N", "Ga", "Ga", "Ga", "Ga", "Ga", "Ga", "Ga", "N", "N", "N", "N", "N", "N", "N", "Al", "Al", "Al", "Al", "Al", "Al", "Al", "N", "N", "N", "N", "N", "N", "N", "Ga", "Ga", "Ga", "Ga", "Ga", "Ga", "Ga", "N", "N", "N", "N", "N", "N", "N", "Al", "Al", "Al", "Al", "Al", "Al", "Al", "N", "N", "N", "N", "N", "N", "N", "Ga", "Ga", "Ga", "Ga", "Ga", "Ga", "Ga", "Al", "N", "N", "N", "N", "N", "Al", "Al", "Al", "Al", "N", "Al", "N", "Al", "N", "N", "N", "N", "N", "N", "Ta", "Ga", "Ta", "Ta", "Ta", "Ta", "Ni", "Ni", "Ni", "Ni", "Ni", "Ga", "Ga", "Ga", "Ga", "Ni", "Ni", "Ni", "Ta", "Ta", "Ta", "Ta", "Ni", "Ni", "Ni", "Ni", "Ga", "Ga", "Ga", "Ga", "Ni", "Ni", "Ni", "Ni", "Ta", "Ta", "Ta", "Ta", "Ni", "Ni", "Ni", "Ni"], "cartesian_positions_angstrom": [[-5.43, -2.23, -14.735], [-2.973, 4.387, -14.602], [-2.268, 0.389, -14.752], [-6.25, 1.796, -14.466], [-1.257, 2.404, -14.019], [-4.643, 0.046, -13.838], [-2.321, 6.648, -13.79], [-5.524, 4.082, -13.782], [-3.161, -1.816, -12.903], [-0.049, 0.544, -12.626], [-6.821, -0.455, -12.61], [-4.057, 2.512, -12.576], [-5.471, -2.631, -12.346], [-2.981, 4.839, -12.217], [-2.607, 0.544, -12.343], [-1.651, 2.82, -11.912], [-6.259, -5.397, -10.615], [-6.353, -0.008, -10.636], [-4.686, 2.661, -10.614], [-4.718, -2.692, -10.532], [-3.166, 5.44, -10.403], [-3.11, -0.011, -10.526], [-6.291, 1.805, -9.957], [-4.747, 4.513, -9.9], [-1.545, -0.9, -9.887], [-4.724, -0.88, -9.93], [-1.581, 2.733, -10.076], [-6.244, -3.612, -9.793], [-1.598, 4.58, -9.746], [-3.157, 1.758, -9.765], [-6.292, 1.814, -7.961], [-1.566, -0.896, -7.899], [-4.732, 4.529, -7.906], [-4.723, -0.899, -7.927], [-3.183, 1.8, -7.82], [-6.266, -3.65, -7.837], [-1.562, 4.578, -7.804], [-1.574, 2.724, -7.332], [-3.15, -0.012, -7.308], [-4.712, -2.716, -7.317], [-3.159, 5.457, -7.318], [-1.565, 8.159, -7.313], [-6.274, 0.015, -7.307], [-4.74, 2.728, -7.31], [-4.717, -2.714, -5.42], [-6.281, 0.011, -5.414], [-3.144, -0.008, -5.414], [-4.731, 2.728, -5.416], [0.004, -0.009, -5.418], [-1.574, 2.722, -5.424], [-3.156, 5.45, -5.419], [-6.292, -3.632, -4.771], [-1.574, 4.541, -4.775], [-4.717, -0.906, -4.755], [-6.292, 1.818, -4.749], [-1.572, -0.911, -4.759], [-3.148, 1.817, -4.771], [-4.723, 4.544, -4.759], [-6.291, -3.632, -2.798], [-1.573, 4.54, -2.798], [-4.718, -0.908, -2.798], [-6.291, 1.816, -2.798], [-1.573, -0.908, -2.798], [-3.145, 1.816, -2.798], [-4.718, 4.54, -2.798], [-4.718, -2.724, -2.226], [-6.291, 0.0, -2.226], [-3.145, 0.0, -2.226], [-4.718, 2.724, -2.226], [0.0, 0.0, -2.226], [-1.573, 2.724, -2.226], [-3.145, 5.448, -2.226], [-4.718, -2.724, -0.334], [-6.291, 0.0, -0.334], [-3.145, 0.0, -0.334], [-4.718, 2.724, -0.334], [0.0, 0.0, -0.334], [-1.573, 2.724, -0.334], [-3.145, 5.448, -0.334], [-6.291, -3.632, 0.334], [-1.573, 4.54, 0.334], [-4.718, -0.908, 0.334], [-6.291, 1.816, 0.334], [-1.573, -0.908, 0.334], [-3.145, 1.816, 0.334], [-4.718, 4.54, 0.334], [-6.291, -3.632, 2.3], [-1.573, 4.54, 2.3], [-4.718, -0.908, 2.3], [-6.291, 1.816, 2.3], [-1.573, -0.908, 2.3], [-3.145, 1.816, 2.3], [-4.718, 4.54, 2.3], [-4.718, -2.724, 2.872], [-6.291, 0.0, 2.872], [-3.145, 0.0, 2.872], [-4.718, 2.724, 2.872], [0.0, 0.0, 2.872], [-1.573, 2.724, 2.872], [-3.145, 5.448, 2.872], [-4.719, -2.74, 4.762], [-6.295, -0.006, 4.77], [-3.133, 0.013, 4.768], [-4.7, 2.728, 4.767], [-0.003, 0.002, 4.76], [-1.576, 2.72, 4.776], [-3.154, 5.45, 4.767], [-6.295, -3.636, 5.438], [-1.591, 4.535, 5.428], [-4.7, -0.919, 5.392], [-6.284, 1.83, 5.396], [-1.568, -0.91, 5.438], [-3.141, 1.82, 5.464], [-4.719, 4.539, 5.445], [-4.74, -2.717, 7.994], [-1.592, 4.545, 7.396], [-6.301, -3.65, 7.41], [-4.729, 4.543, 7.418], [-6.276, 1.834, 7.336], [-1.568, -0.91, 7.398], [-6.273, 0.008, 7.816], [-3.158, 5.455, 8.011], [-6.269, -5.468, 7.971], [-1.533, 2.748, 8.033], [-4.693, -0.92, 7.331], [-4.745, 2.738, 7.998], [-3.135, 1.828, 7.475], [-3.152, -0.028, 7.981], [-7.734, 2.507, 9.836], [-6.145, 0.024, 9.641], [-3.313, 5.536, 9.907], [-4.786, 2.661, 9.915], [-1.502, 2.879, 9.995], [-3.054, -0.031, 9.877], [-5.994, -1.659, 10.525], [-5.235, 5.221, 10.567], [-3.139, 1.818, 10.58], [-6.28, 1.542, 10.81], [-1.446, -0.782, 10.793], [-2.404, 4.423, 11.352], [-3.962, -0.279, 11.964], [-0.908, 2.22, 12.149], [-4.832, 3.406, 12.05], [-4.72, -2.677, 12.739], [-1.643, 6.374, 12.586], [-6.322, -0.838, 13.028], [-7.155, 3.256, 13.079], [-3.986, 5.975, 13.169], [-3.153, 2.072, 13.196], [-1.711, 0.127, 13.279], [-5.522, 1.43, 13.521], [-2.335, 4.315, 14.111], [-1.592, 6.601, 14.928], [-4.897, 3.857, 14.617], [-0.649, 2.378, 14.614], [-3.988, -0.44, 14.528], [-3.144, 2.074, 15.56], [-6.296, -0.766, 15.581], [-3.973, 6.055, 15.698], [-7.088, 3.376, 15.755], [-1.634, 0.199, 16.385], [-4.749, -2.557, 16.526], [-2.361, 4.273, 16.542], [-5.496, 1.524, 16.393], [-1.621, 6.555, 17.51], [-4.734, 3.762, 17.22], [-0.84, 2.387, 17.249], [-3.94, -0.271, 17.077], [-6.285, -0.721, 18.149], [-3.191, 1.97, 18.098], [-7.082, 3.362, 18.234], [-3.994, 6.065, 18.205], [-1.565, 0.16, 19.004], [-4.741, -2.581, 19.176], [-2.361, 4.335, 19.072], [-5.597, 1.549, 19.118]]}}, {"contact_face": "(111)", "contact_strains_percent": [-0.6, -0.6], "area_angstrom2": 60.0, "formula": "Al28Ga51N62Ni34Ta16", "electron_barrier_eV": 1.55, "hole_barrier_eV": 2.63, "interface_energy_J_per_m2": 1.82, "rough_electron_barrier_at_the_opposite_face_eV": 1.52, "k_mesh": [4, 4, 1], "largest_force_eV_per_angstrom": 0.111, "relaxation_settled": true, "thickest_mixed_layer_angstrom": 0.0, "contact_atoms": 66, "contact_atoms_over_3.6_angstrom_from_the_semiconductors": 44, "structure_from_the_learned_potential": {"lattice_angstrom": [[-1.573, 8.172, 0.0], [-6.291, -5.448, 0.0], [-1.503, -5.65, 37.667]], "species": ["Ga", "Ga", "Ga", "Ga", "Ni", "Ni", "Ni", "Ni", "Ta", "Ta", "Ta", "Ta", "Ni", "Ni", "Ni", "N", "N", "N", "N", "N", "N", "Ga", "Ga", "Ga", "Ga", "Ga", "Ga", "Ga", "N", "N", "N", "N", "N", "N", "N", "Al", "Al", "Al", "Al", "Al", "Al", "Al", "N", "N", "N", "N", "N", "N", "N", "Ga", "Ga", "Ga", "Ga", "Ga", "Ga", "Ga", "N", "N", "N", "N", "N", "N", "N", "Al", "Al", "Al", "Al", "Al", "Al", "Al", "N", "N", "N", "N", "N", "N", "N", "Ga", "Ga", "Ga", "Ga", "Ga", "Ga", "Ga", "N", "N", "N", "N", "N", "N", "N", "Al", "Al", "Al", "Al", "Al", "Al", "Al", "N", "N", "N", "N", "N", "N", "N", "Ga", "Ga", "Ga", "Ga", "Ga", "Ga", "Ga", "N", "N", "N", "N", "N", "N", "N", "Al", "Al", "Al", "Al", "Al", "Al", "Al", "N", "N", "N", "N", "N", "N", "N", "Ga", "Ga", "Ga", "Ga", "Ga", "Ga", "Ga", "Ni", "Ni", "Ni", "Ni", "Ga", "Ga", "Ga", "Ga", "Ni", "Ni", "Ni", "Ta", "Ta", "Ta", "Ta", "Ni", "Ni", "Ni", "Ni", "Ga", "Ga", "Ga", "Ga", "Ni", "Ni", "Ni", "Ni", "Ta", "Ta", "Ta", "Ta", "Ni", "Ni", "Ni", "Ni", "Ga", "Ga", "Ga", "Ga", "Ni", "Ni", "Ni", "Ni", "Ta", "Ta", "Ta", "Ta", "Ni", "Ni", "Ni", "Ni"], "cartesian_positions_angstrom": [[-4.855, -1.946, -14.564], [-2.509, 4.779, -14.515], [-5.638, 1.938, -14.195], [-1.713, 0.638, -14.211], [-6.552, -0.316, -13.72], [-3.295, 2.457, -13.628], [-5.6, -4.19, -13.622], [-2.563, -1.674, -13.421], [-1.093, 2.978, -12.49], [-1.597, 7.328, -12.459], [-4.884, 3.996, -12.378], [-3.91, 0.171, -12.431], [-4.916, -2.13, -12.232], [-2.512, 5.095, -12.151], [-6.311, -0.052, -11.488], [-4.734, 2.869, -10.59], [-1.632, 8.114, -10.603], [-3.175, 0.069, -10.562], [-1.516, 2.669, -10.528], [-3.15, 5.4, -10.36], [-4.654, -2.793, -10.424], [-6.24, 1.728, -9.962], [-3.17, 1.903, -9.914], [-1.645, -0.925, -9.862], [-6.241, -3.709, -9.865], [-4.831, -0.9, -9.864], [-1.459, 4.573, -9.83], [-4.692, 4.57, -9.642], [-6.285, 1.813, -7.97], [-3.158, 1.832, -7.955], [-1.585, -0.901, -7.918], [-6.288, -3.652, -7.918], [-4.72, -0.906, -7.908], [-1.554, 4.534, -7.882], [-4.718, 4.541, -7.773], [-1.569, 8.161, -7.334], [-3.151, 0.013, -7.332], [-1.572, 2.713, -7.328], [-4.74, -2.716, -7.285], [-6.284, 0.008, -7.313], [-4.725, 2.705, -7.297], [-3.123, 5.458, -7.283], [-4.73, -2.716, -5.416], [-6.29, 0.006, -5.435], [-3.146, 0.005, -5.449], [-4.722, 2.712, -5.425], [0.003, -0.003, -5.45], [-1.577, 2.718, -5.445], [-3.137, 5.454, -5.414], [-6.297, -3.636, -4.753], [-1.567, 4.535, -4.753], [-4.717, -0.899, -4.75], [-6.296, 1.816, -4.746], [-1.573, -0.9, -4.754], [-3.145, 1.815, -4.751], [-4.72, 4.541, -4.756], [-6.291, -3.632, -2.798], [-1.573, 4.54, -2.798], [-4.718, -0.908, -2.798], [-6.291, 1.816, -2.798], [-1.573, -0.908, -2.798], [-3.145, 1.816, -2.798], [-4.718, 4.54, -2.798], [-4.718, -2.724, -2.226], [-6.291, 0.0, -2.226], [-3.145, 0.0, -2.226], [-4.718, 2.724, -2.226], [0.0, 0.0, -2.226], [-1.573, 2.724, -2.226], [-3.145, 5.448, -2.226], [-4.718, -2.724, -0.334], [-6.291, 0.0, -0.334], [-3.145, 0.0, -0.334], [-4.718, 2.724, -0.334], [0.0, 0.0, -0.334], [-1.573, 2.724, -0.334], [-3.145, 5.448, -0.334], [-6.291, -3.632, 0.334], [-1.573, 4.54, 0.334], [-4.718, -0.908, 0.334], [-6.291, 1.816, 0.334], [-1.573, -0.908, 0.334], [-3.145, 1.816, 0.334], [-4.718, 4.54, 0.334], [-6.291, -3.632, 2.3], [-1.573, 4.54, 2.3], [-4.718, -0.908, 2.3], [-6.291, 1.816, 2.3], [-1.573, -0.908, 2.3], [-3.145, 1.816, 2.3], [-4.718, 4.54, 2.3], [-4.718, -2.724, 2.872], [-6.291, 0.0, 2.872], [-3.145, 0.0, 2.872], [-4.718, 2.724, 2.872], [0.0, 0.0, 2.872], [-1.573, 2.724, 2.872], [-3.145, 5.448, 2.872], [-4.718, -2.721, 4.78], [-6.296, 0.004, 4.774], [-3.14, -0.0, 4.771], [-4.724, 2.718, 4.773], [-0.001, -0.006, 4.773], [-1.578, 2.731, 4.772], [-3.143, 5.454, 4.773], [-6.3, -3.637, 5.406], [-1.575, 4.546, 5.429], [-4.717, -0.894, 5.414], [-6.294, 1.815, 5.434], [-1.572, -0.906, 5.434], [-3.147, 1.815, 5.416], [-4.709, 4.535, 5.409], [-6.304, -3.642, 7.377], [-4.711, -0.886, 7.392], [-4.701, 4.528, 7.384], [-1.571, -0.901, 7.427], [-6.294, 1.806, 7.432], [-1.582, 4.548, 7.416], [-3.146, 1.817, 7.386], [-4.717, -2.724, 7.846], [-3.138, 0.023, 7.967], [-4.708, 2.713, 7.945], [-1.582, 2.724, 7.935], [-3.155, 5.46, 7.974], [-7.858, 2.728, 7.973], [-6.297, -0.018, 7.972], [-4.717, -2.72, 9.699], [-3.13, 0.062, 9.901], [-1.595, 2.721, 9.833], [-4.698, 2.694, 9.867], [-7.838, 2.736, 9.904], [-6.305, -0.053, 9.914], [-3.187, 5.484, 9.913], [-3.124, 1.866, 10.61], [-4.823, 4.52, 10.452], [-4.652, -0.973, 10.458], [-6.255, -3.526, 10.463], [-1.671, 4.498, 10.592], [-6.231, 1.746, 10.53], [-1.569, -0.832, 10.597], [-6.244, -0.863, 12.247], [-3.832, 5.706, 12.25], [-7.506, 2.915, 12.107], [-4.758, -2.967, 12.691], [-0.8, 2.124, 13.028], [-3.932, -0.681, 13.009], [-4.77, 3.445, 12.978], [-1.594, 6.158, 13.053], [-1.638, -0.252, 13.724], [-2.367, 3.845, 13.049], [-5.546, 1.217, 13.697], [-3.129, 1.742, 14.363], [-6.274, -1.179, 14.643], [-4.023, 5.636, 14.655], [-7.075, 3.137, 14.514], [-0.802, 2.057, 15.673], [-3.854, -0.526, 15.435], [-1.548, 6.262, 15.47], [-4.776, 3.364, 15.631], [-1.591, -0.257, 16.346], [-4.704, -2.915, 16.365], [-2.397, 3.945, 16.2], [-5.535, 1.092, 16.3], [-3.958, 5.622, 17.41], [-7.078, 2.923, 17.014], [-3.148, 1.666, 16.911], [-6.432, -1.326, 17.292], [-4.782, 3.288, 18.152], [-1.53, 6.113, 18.041], [-4.012, -0.606, 17.97], [-0.846, 1.884, 18.175], [-1.706, -0.494, 18.984], [-4.691, -2.866, 18.876], [-2.387, 3.812, 18.741], [-5.554, 1.086, 19.218], [-3.959, 5.462, 19.894], [-7.13, 2.957, 19.769], [-3.152, 1.534, 19.791], [-6.383, -1.255, 19.845], [-4.802, 3.167, 20.907], [-1.53, 6.163, 20.556], [-3.979, -0.799, 20.444], [-0.86, 1.925, 20.927], [-5.527, 0.889, 21.674], [-2.373, 3.799, 21.482], [-4.778, -3.042, 21.478], [-1.675, -0.38, 21.484], [-4.045, 5.416, 22.52], [-7.109, 2.847, 22.307], [-3.11, 1.573, 22.393], [-6.39, -1.424, 22.684]]}, "structure_relaxed_in_r2scan": {"lattice_angstrom": [[-1.573, 8.172, 0.0], [-6.291, -5.448, 0.0], [-1.523, -5.284, 37.546]], "species": ["Ga", "Ga", "Ga", "Ga", "Ni", "Ni", "Ni", "Ni", "Ta", "Ta", "Ta", "Ta", "Ni", "Ni", "Ni", "N", "N", "N", "N", "N", "N", "Ga", "Ga", "Ga", "Ga", "Ga", "Ga", "Ga", "N", "N", "N", "N", "N", "N", "N", "Al", "Al", "Al", "Al", "Al", "Al", "Al", "N", "N", "N", "N", "N", "N", "N", "Ga", "Ga", "Ga", "Ga", "Ga", "Ga", "Ga", "N", "N", "N", "N", "N", "N", "N", "Al", "Al", "Al", "Al", "Al", "Al", "Al", "N", "N", "N", "N", "N", "N", "N", "Ga", "Ga", "Ga", "Ga", "Ga", "Ga", "Ga", "N", "N", "N", "N", "N", "N", "N", "Al", "Al", "Al", "Al", "Al", "Al", "Al", "N", "N", "N", "N", "N", "N", "N", "Ga", "Ga", "Ga", "Ga", "Ga", "Ga", "Ga", "N", "N", "N", "N", "N", "N", "N", "Al", "Al", "Al", "Al", "Al", "Al", "Al", "N", "N", "N", "N", "N", "N", "N", "Ga", "Ga", "Ga", "Ga", "Ga", "Ga", "Ga", "Ni", "Ni", "Ni", "Ni", "Ga", "Ga", "Ga", "Ga", "Ni", "Ni", "Ni", "Ta", "Ta", "Ta", "Ta", "Ni", "Ni", "Ni", "Ni", "Ga", "Ga", "Ga", "Ga", "Ni", "Ni", "Ni", "Ni", "Ta", "Ta", "Ta", "Ta", "Ni", "Ni", "Ni", "Ni", "Ga", "Ga", "Ga", "Ga", "Ni", "Ni", "Ni", "Ni", "Ta", "Ta", "Ta", "Ta", "Ni", "Ni", "Ni", "Ni"], "cartesian_positions_angstrom": [[-4.809, -2.004, -14.492], [-2.48, 4.706, -14.469], [-5.609, 1.962, -14.317], [-1.614, 0.636, -14.284], [-6.495, -0.256, -13.678], [-3.26, 2.381, -13.625], [-5.5, -4.208, -13.566], [-2.473, -1.632, -13.5], [-1.085, 2.963, -12.49], [-1.526, 7.345, -12.463], [-4.754, 4.012, -12.44], [-3.906, 0.139, -12.452], [-4.918, -2.16, -12.169], [-2.428, 5.147, -12.148], [-6.3, -0.075, -11.433], [-4.724, 2.877, -10.59], [-1.613, 8.104, -10.587], [-3.167, 0.054, -10.552], [-1.512, 2.655, -10.53], [-3.163, 5.382, -10.37], [-4.685, -2.754, -10.343], [-6.22, 1.727, -9.971], [-3.169, 1.895, -9.931], [-1.64, -0.94, -9.884], [-6.244, -3.717, -9.855], [-4.818, -0.879, -9.846], [-1.484, 4.555, -9.839], [-4.716, 4.567, -9.664], [-6.28, 1.814, -7.953], [-3.162, 1.83, -7.941], [-1.579, -0.906, -7.911], [-6.297, -3.652, -7.888], [-4.716, -0.89, -7.876], [-1.556, 4.529, -7.868], [-4.718, 4.544, -7.772], [-1.566, 8.158, -7.339], [-3.141, 0.013, -7.333], [-1.579, 2.711, -7.326], [-4.739, -2.712, -7.297], [-6.287, 0.01, -7.317], [-4.725, 2.711, -7.302], [-3.126, 5.455, -7.295], [-4.729, -2.718, -5.409], [-6.29, 0.007, -5.422], [-3.14, 0.006, -5.434], [-4.721, 2.713, -5.413], [0.003, -0.006, -5.439], [-1.576, 2.717, -5.429], [-3.138, 5.454, -5.407], [-6.296, -3.638, -4.762], [-1.568, 4.536, -4.762], [-4.715, -0.9, -4.761], [-6.296, 1.815, -4.754], [-1.571, -0.902, -4.76], [-3.145, 1.815, -4.756], [-4.72, 4.541, -4.767], [-6.291, -3.632, -2.798], [-1.573, 4.54, -2.798], [-4.718, -0.908, -2.798], [-6.291, 1.816, -2.798], [-1.573, -0.908, -2.798], [-3.145, 1.816, -2.798], [-4.718, 4.54, -2.798], [-4.718, -2.724, -2.226], [-6.291, 0.0, -2.226], [-3.145, 0.0, -2.226], [-4.718, 2.724, -2.226], [0.0, 0.0, -2.226], [-1.573, 2.724, -2.226], [-3.145, 5.448, -2.226], [-4.718, -2.724, -0.334], [-6.291, 0.0, -0.334], [-3.145, 0.0, -0.334], [-4.718, 2.724, -0.334], [0.0, 0.0, -0.334], [-1.573, 2.724, -0.334], [-3.145, 5.448, -0.334], [-6.291, -3.632, 0.334], [-1.573, 4.54, 0.334], [-4.718, -0.908, 0.334], [-6.291, 1.816, 0.334], [-1.573, -0.908, 0.334], [-3.145, 1.816, 0.334], [-4.718, 4.54, 0.334], [-6.291, -3.632, 2.3], [-1.573, 4.54, 2.3], [-4.718, -0.908, 2.3], [-6.291, 1.816, 2.3], [-1.573, -0.908, 2.3], [-3.145, 1.816, 2.3], [-4.718, 4.54, 2.3], [-4.718, -2.724, 2.872], [-6.291, 0.0, 2.872], [-3.145, 0.0, 2.872], [-4.718, 2.724, 2.872], [0.0, 0.0, 2.872], [-1.573, 2.724, 2.872], [-3.145, 5.448, 2.872], [-4.717, -2.722, 4.772], [-6.295, 0.003, 4.767], [-3.137, 0.0, 4.761], [-4.723, 2.716, 4.762], [0.001, -0.009, 4.765], [-1.576, 2.73, 4.762], [-3.14, 5.454, 4.767], [-6.301, -3.641, 5.412], [-1.574, 4.543, 5.44], [-4.715, -0.892, 5.419], [-6.292, 1.813, 5.445], [-1.571, -0.905, 5.444], [-3.146, 1.815, 5.421], [-4.706, 4.532, 5.414], [-6.306, -3.642, 7.364], [-4.708, -0.886, 7.377], [-4.702, 4.525, 7.369], [-1.566, -0.899, 7.416], [-6.291, 1.803, 7.419], [-1.581, 4.545, 7.41], [-3.146, 1.816, 7.369], [-4.718, -2.725, 7.848], [-3.136, 0.027, 7.986], [-4.703, 2.707, 7.969], [-1.587, 2.714, 7.959], [-3.158, 5.461, 7.986], [-7.849, 2.729, 7.998], [-6.293, -0.02, 7.996], [-4.718, -2.721, 9.683], [-3.13, 0.067, 9.893], [-1.597, 2.696, 9.841], [-4.681, 2.691, 9.867], [-7.818, 2.736, 9.909], [-6.3, -0.058, 9.907], [-3.189, 5.487, 9.893], [-3.125, 1.858, 10.742], [-4.826, 4.514, 10.458], [-4.635, -0.985, 10.481], [-6.247, -3.526, 10.497], [-1.69, 4.482, 10.592], [-6.2, 1.736, 10.596], [-1.558, -0.807, 10.622], [-6.273, -0.757, 12.183], [-3.846, 5.752, 12.198], [-7.378, 2.971, 12.173], [-4.788, -2.845, 12.681], [-0.799, 2.148, 13.03], [-3.993, -0.591, 13.028], [-4.801, 3.568, 13.001], [-1.636, 6.221, 13.048], [-1.686, -0.172, 13.486], [-2.364, 3.89, 13.024], [-5.58, 1.348, 13.422], [-3.182, 1.762, 14.286], [-6.345, -1.06, 14.545], [-4.019, 5.743, 14.568], [-7.11, 3.134, 14.55], [-0.82, 2.193, 15.546], [-3.982, -0.602, 15.495], [-1.627, 6.252, 15.496], [-4.786, 3.512, 15.538], [-1.614, -0.083, 16.191], [-4.751, -2.82, 16.314], [-2.411, 4.001, 16.252], [-5.546, 1.246, 16.195], [-3.934, 5.876, 17.191], [-7.11, 3.057, 17.154], [-3.191, 1.74, 16.853], [-6.329, -1.006, 17.172], [-4.734, 3.535, 18.011], [-1.594, 6.248, 18.004], [-3.969, -0.506, 17.991], [-0.853, 2.166, 18.006], [-1.598, -0.132, 18.843], [-4.775, -2.799, 18.832], [-2.392, 3.993, 18.882], [-5.543, 1.285, 18.904], [-3.985, 5.802, 19.729], [-7.101, 3.105, 19.731], [-3.178, 1.732, 19.698], [-6.327, -0.994, 19.758], [-4.747, 3.535, 20.654], [-1.621, 6.282, 20.541], [-3.961, -0.523, 20.548], [-0.814, 2.196, 20.613], [-5.545, 1.264, 21.469], [-2.387, 3.992, 21.467], [-4.757, -2.817, 21.432], [-1.606, -0.077, 21.399], [-3.984, 5.771, 22.315], [-7.065, 3.107, 22.332], [-3.194, 1.716, 22.321], [-6.35, -1.062, 22.44]]}}], "notes_on_the_results": {"notes": ["the search could add or remove atoms at the chemical potentials given, as if from a reservoir, and the interface energy includes what that gained; had the two crystals been their only source, with pure elements left over or the alloy's proportions shifted, the same cells would give 2.15 J/m², or less if those elements reacted in turn"]}, "run_times": ["structure search with the learned potential PET-MAD, 2 runs (176 to 191 atoms): 693 to 898 s each on 16 vCPUs (AMD EPYC).", "r²SCAN relaxation in our DFT code, 2 runs (176 to 191 atoms): 711 to 957 s each on 16 vCPUs (Intel Xeon).", "r²SCAN single point in our DFT code (176 atoms): 1,964 s on 16 vCPUs (Intel Xeon).", "r²SCAN single point in our DFT code (191 atoms): 254 s on 16 vCPUs (Intel Xeon)."]}